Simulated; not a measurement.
{"formula": "Mg2WO5", "space_group": "Cmcm", "property": "Bader charges", "method": {"name": "r²SCAN, with Bader's analysis of the density", "program": "our DFT code", "known_error": "In our tests on over 100 crystals, our DFT code's and VASP's mean charges of an element differed by 0.01 e in the median, and by about 0.3 e at most, in perchlorates, where our DFT code's match a calculation with all the electrons."}, "notes": ["Sites are numbered by element in the order of the structure's list, and are given only where an element's atoms differ by 0.05 e or more.", "A Bader charge is not an oxidation state: in a salt it's usually smaller, and in an alloy it also counts how the atoms share the space.", "Our own script averages the atoms' charges, and gives any maximum of the density on a bond between two like atoms of a non-metal or metalloid to those atoms.", "The values leave out spin–orbit coupling.", "The remaining notes are on the crystal's structure and ground state.", "The gap in r²SCAN is typically 20 to 30% too narrow, by our tests."], "structure": {"cell": {"a": 3.804, "b": 10.061, "c": 10.006}, "sites": [["Mg", "8f", 0, 0.1426, 0.0576], ["W", "4c", 0, 0.8223, 0.25], ["O", "4c", 0, 0.2838, 0.25], ["O", "8f", 0, 0.0446, 0.6243], ["O", "8f", 0, 0.2995, 0.5947]], "relaxed_in": "r²SCAN", "starting_structure": "a calculated one from the Alexandria database"}, "values": {"mean_charges_e": {"Mg": 1.77, "W": 3.18, "O": -1.34}, "charges_of_unlike_sites_e": {"O1": -1.28, "O2": -1.26, "O3": -1.45}, "mean_basin_volumes_Å3": {"Mg": 4.8, "W": 8.7, "O": 15.5}}, "ground_state": {"method": "r²SCAN", "program": "our DFT code", "energy_above_hull_meV_per_atom": 74, "magnetic_order": "none"}, "run_times": {"this_property": ["Our DFT code, r²SCAN single point with Bader charges (16 atoms, 192 k-points): 18 s on 4 vCPUs (AMD EPYC)."]}}